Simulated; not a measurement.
{"formula": "RbMgTiBr6", "space_group": "C2/c", "property": "refractive index and optical absorption", "method": {"name": "r²SCAN+U+rVV10 by independent particles, moved to HSE06's gap, without excitons, local fields, phonons or spin–orbit coupling", "program": "dft", "known_error": "We have no test on magnets, and in our tests on 54 other crystals with direct gaps over 1.2 eV, it missed the refractive index measured below the gap by 3% on average."}, "notes": ["In a magnet one shift for all transitions is crude, and those within an ion's own shell, which colour many such crystals, are missing.", "The onsets share the error of HSE06's gap. In our tests on 44 magnetic insulators of 3d metals, HSE06 missed the measured gap, mostly an edge of absorption, by 0.7 eV on average, and was usually too wide.", "Coordinates of k are in the reciprocal axes of the conventional cell.", "The remaining notes are on the crystal's structure and ground state.", "The crystal's structure is within 0.1 Å of space group P-31c.", "In our tests on five chlorides and bromides, the gap in r²SCAN with a U was up to 1.5 eV too narrow.", "r²SCAN+U+rVV10 can choose the wrong magnetic order, or give one to a crystal that really has none.", "A U can give moments to a compound with one d electron that really has none, as it does the metal SrVO₃, and VO₂, whose ions really pair.", "With a U, an order of the d orbitals can distort a crystal far more than it really does."], "caution": "Some of these results are doubtful; see the notes after them.", "structure": {"cell": {"a": 6.815, "b": 11.763, "c": 15.011, "beta": 90.28}, "sites": [["Rb", "4a", 0, 0, 0], ["Mg", "4e", 0, 0.3299, 0.25], ["Ti", "4e", 0, 0.6664, 0.25], ["Br", "8f", 0.132, 0.4979, 0.8494], ["Br", "8f", 0.1786, 0.1866, 0.8498], ["Br", "8f", 0.1908, 0.1833, 0.3517]], "relaxed_in": "r²SCAN+U+rVV10 (U = 1.4 eV on Ti)", "starting_structure": "a calculated one from the Alexandria database"}, "values": {"refractive_index_at_long_wavelengths": 1.79, "electronic_permittivity": 3.19, "refractive_index_at_589_nm": 1.84, "refractive_index_at_589_nm_by_polarisation": {"at 29° from c": 1.82, "at 30° from a": 1.84, "along b": 1.85}, "birefringence_at_long_wavelengths": 0.026, "birefringence_at_589_nm": 0.033, "abbe_number": null, "onset_of_direct_absorption_at_1_per_μm_eV": 3.8, "onset_above_band_gap_eV": 1.15, "onset_of_direct_absorption_at_10_per_μm_eV": 3.99, "direct_absorption_at_589_nm_per_μm": 0, "efficiency_of_an_ideal_solar_cell_0.5_μm_thick_by_direct_absorption_percent": 2.1}, "ground_state": {"method": "r²SCAN+U+rVV10", "program": "dft", "energy_above_hull_meV_per_atom": 33, "magnetic_order": "ferromagnetic", "kind_of_order_is_decided_in_this_method": false}, "notes_on_the_results": {"notes": ["Every transition is moved up by 0.94 eV, which makes the least direct gap 2.66 eV, as in HSE06. That is also its band gap, to within 0.02 eV.", "The transition across r²SCAN+U+rVV10's least direct gap, at a point near k = (0.49, 0, 0.35), is forbidden or nearly so: its Kane energy 2|p|²/m is under 0.01 eV. The first transition at that point whose mean Kane energy is 1 eV or more lies 2.77 eV higher.", "Direct absorption that is under 1 per μm, but can still matter in a thick piece, begins at the least direct gap of 2.66 eV.", "Some polarisation reaches 1 per μm at 2.89 eV, but from 2.99 to 3.78 eV none does, and only at 3.89 eV do they all. The first polarisation lies along b and the last along c, 90° apart. In between, the strongest absorption falls back to 0.00 per μm, at 3.25 eV.", "Up to 10 eV, the mean ε₂, smoothed by 0.1 eV, has peaks of 1.5 at 5.0 eV and 2.3 at 6.2 eV.", "The mean index rises by 0.0423 from 656 to 486 nm, for an Abbe number of 19.8, which doesn't count, since the crystal absorbs at or near those wavelengths.", "Sunlight (AM1.5G) offers 4.5 mA/cm² above the band gap of 2.65 eV, of which a film 500 nm thick on a mirror, with no reflection at its front, absorbs 1.0. With only the radiative loss of a perfect absorber with that gap, a film's efficiency would be 2.1%.", "A weaker band lies below the main absorption, and the onset at 1 per μm may be either's.", "The remaining notes are on the crystal's structure and ground state.", "The crystal's relaxation began in space group P-31c with 18 atoms in the primitive cell, and didn't keep that symmetry.", "The magnetic order is undecided, since the lowest states are too close to rank with confidence."]}, "run_times": {"this_property": ["HSE06 single point with band energies (18 atoms, 12 k-points, bands at 6 k-points, spin-polarised): 68 s on 16 vCPUs (Intel Xeon).", "r²SCAN+U+rVV10 single point with independent-particle optics (18 atoms, 75 k-points, 188 bands, k·p interpolation between the k-points, spin-polarised): 2.6 min on 16 vCPUs (Intel Xeon).", "r²SCAN+U+rVV10 single point with independent-particle optics (18 atoms, 75 k-points, 1 k-point for the optics, 46 empty bands, spin-polarised): 71 s on 16 vCPUs (Intel Xeon).", "Together these used 78 vCPU-minutes."]}}